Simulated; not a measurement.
{"title": "On δ-ZnCl₂(100), one Zn atom takes 1 OCH₃ in exchange for the surface's halide", "sort": "ligand exchange", "process": "A model of a step in thermal atomic layer etching. Materials and reagents are varied systematically, so this pair needn't be a known or workable etch.", "surface": "δ-ZnCl₂(100). The reacting atom is one of the top Zn atoms, chosen for its low coordination. It starts with 4 Cl as neighbours, of which no Cl is terminal.", "notation": "Each energy is that of its equation's right side less the left, so it's negative where energy is released. What isn't in square brackets is a gas.", "series": [{"series": "On chlorides, heavier halides and chlorinated surfaces, a metal atom takes 1 OCH₃ in exchange for the surface's halide", "what_changes": "the surface", "here": "δ-ZnCl₂(100)"}, {"series": "On δ-ZnCl₂(100), one Zn atom takes 1 of an anionic ligand in exchange for the surface's halide", "what_changes": "the ligand", "here": "OCH₃"}, {"series": "On δ-ZnCl₂(100), one Zn atom takes one OCH₃ after another", "what_changes": "their number", "here": 1}], "method": {"slab": "The slab was cut from the crystal, at r²SCAN+rVV10's lattice, as a stoichiometric and nonpolar one whose ending the learned potential PET-MAD chose. Both its sides were relaxed in r²SCAN+rVV10 before its lowest atoms were held. For this record DFT relaxed all but the 25 held atoms of the slab's 72 (Zn₂₄Cl₄₈), in a periodic cell of 14.26 by 14.26 Å at 64° (1.82 nm²) that is 30 Å high.", "dft": "Plane-wave PAW DFT in our DFT code, with a cutoff of 570 eV (around which the plane waves fade out), the Γ point alone, Gaussian smearing of 0.02 eV and a dipole correction. Each gas is one molecule in a box, at the same cutoff. Structures were converged on r²SCAN+rVV10's own forces, to 0.03 eV/Å unless a doubt says otherwise, by our optimiser, in which a learned potential only chooses the next point. Each energy is then a single point with a search for lower electronic states, magnetic ones included. The values in HSE06-D3(BJ), rev-vdW-DF2, RPBE and ωB97M-V are such single points on r²SCAN+rVV10's structures, and not those methods' own minima or saddles. RPBE has no dispersion term, so can put a state that dispersion binds, as it does a large adsorbed molecule, far too high.", "search": "Each changed surface was searched with the potential PET-MAD-S 1.6, learned from r²SCAN without spin, with D3(BJ) added, in 144 to 960 relaxations from random starts, short hot dynamics, ligands placed anew and hops of anions. Only forms in which every ligand is whole and bonded to the reacting atom, and no other metal atom has moved by over 1.6 Å, were counted. Those counts include a deeper search, from new starts and with more moves of anions, for the surface without its Zn atom and 2 Cl. The vacancy was also searched without the limit on moves. Molecules' shapes and spins were searched with the learned potential OrbMol-v2. DFT relaxed the lowest one or few of each, and its own lowest is given. A lower form may exist.", "crystal": "The bulk crystal is ZnCl₂ in the space group Pna2_1, relaxed in r²SCAN+rVV10, with a 4×3×4 mesh of k-points."}, "known_errors": ["This sort missed our check against the temperatures at which chlorosilanes and TiCl₄ begin to etch fluoride powders, which tests only an order. Over 17 cases, the energy of an atom's whole removal from one flat face in r²SCAN+rVV10 put 28 of 38 like pairs (74%) in the measured order, where the mark was 75% and chance gives 50%. Those cases rest on seven slabs, and no other ligand or sort of surface was tested.", "A search with twice the effort and another seed led DFT to a form of one of the changed surfaces over 0.1 eV lower in 11 of 46 repeated cases (by up to 1.33 eV). Those repeats were made without any deeper search. On halides, slabs with 1.5 to 2.1 times the atoms changed 12 cases' energies by 0.076 eV on average (2.1% of their mean size), and by at most 0.22. VASP, on the same structures and where it found the same total moments, changed 26 cases' energies by 0.035 eV on average (1.3% of their mean size), and by at most 0.18. A finer k-mesh changed 24 cases' energies by 0.007 eV on average (0.2% of their mean size), and by at most 0.08.", "With two or more ligands on the atom, one search alone can miss a far lower form. ", "Molecules and crystals passed our check of the changes between like cases, against measured or tabulated enthalpies, which include the vibrations that these energies lack. r²SCAN+rVV10's mean errors, with their shares of the enthalpies' mean size, were 0.17 eV (5%) for 19 sublimations of halides, 0.10 eV (9%) for 13 gaseous dimers and adducts, 0.31 eV (33%) for 9 gas reactions that each exchange two to four F for Cl (half of it from InF₃ alone) and 0.33 eV (35%) for 4 reactions that form gaseous acetylacetonates. In the first two groups its values mostly lie above the enthalpies. On r²SCAN+rVV10's structures the four shares were 4, 8, 50 and 52% in HSE06-D3(BJ); 11, 10, 39 and 46% in rev-vdW-DF2; 43, 42, 41 and 53% in RPBE; 4, 5, 35 and 24% in ωB97M-V.", "Energies are electronic ones, extrapolated to no smearing, with no zero-point, thermal or entropy terms and no spin–orbit coupling. They hold for this slab and coverage, and the slab's size wasn't varied for this case.", "These are differences between minima. No barrier was calculated, nor any decomposition of the ligands, and each gas is the one written molecule, though some would condense or form larger ones."], "values": [{"quantity": "energy to take up the last ligand from its acid", "definition": "[the starting surface] + CH₃OH → [the surface with 1 OCH₃ on its Zn atom and 1 Cl fewer] + HCl", "eV": {"r²SCAN+rVV10": 0.57, "HSE06-D3(BJ)": 0.69, "rev-vdW-DF2": 0.57, "RPBE": 0.75, "ωB97M-V": 0.58}, "agreement": "The 4 methods with dispersion agree on the sign, and span 0.12 eV, or 21% of r²SCAN+rVV10's value. RPBE, without dispersion, has the same sign as r²SCAN+rVV10."}, {"quantity": "energy for the atom to leave with its ligands", "definition": "[the surface with 1 OCH₃ on its Zn atom and 1 Cl fewer] → [the surface without its Zn atom and 2 Cl] + ZnCl(OCH₃)", "eV": {"r²SCAN+rVV10": 3.05, "HSE06-D3(BJ)": 3.04, "rev-vdW-DF2": 2.6, "RPBE": 1.43, "ωB97M-V": 3.02}, "agreement": "The 4 methods with dispersion agree on the sign, and span 0.45 eV, or 15% of r²SCAN+rVV10's value. RPBE, without dispersion, has the same sign as r²SCAN+rVV10."}, {"quantity": "energy for the atom to leave as its plain halide", "definition": "[the starting surface] → [the surface without its Zn atom and 2 Cl] + ZnCl₂", "eV": {"r²SCAN+rVV10": 2.59, "HSE06-D3(BJ)": 2.62, "rev-vdW-DF2": 2.22, "RPBE": 1.17, "ωB97M-V": 2.52}, "agreement": "The 4 methods with dispersion agree on the sign, and span 0.40 eV, or 15% of r²SCAN+rVV10's value. RPBE, without dispersion, has the same sign as r²SCAN+rVV10."}, {"quantity": "energy of the whole removal from this site", "definition": "[the starting surface] + CH₃OH → [the surface without its Zn atom and 2 Cl] + ZnCl(OCH₃) + HCl", "eV": {"r²SCAN+rVV10": 3.62, "HSE06-D3(BJ)": 3.72, "rev-vdW-DF2": 3.18, "RPBE": 2.18, "ωB97M-V": 3.6}, "agreement": "The 4 methods with dispersion agree on the sign, and span 0.54 eV, or 15% of r²SCAN+rVV10's value. RPBE, without dispersion, has the same sign as r²SCAN+rVV10."}, {"quantity": "energy of the vacancy's healing", "definition": "[the surface without its Zn atom and 2 Cl] → [the surface without its Zn atom and 2 Cl, with its other metal atoms free to change sites]", "eV": {"r²SCAN+rVV10": -0.78, "HSE06-D3(BJ)": -0.8, "rev-vdW-DF2": -0.72, "RPBE": -0.49, "ωB97M-V": -0.75}, "agreement": "The 4 methods with dispersion agree on the sign, and span 0.08 eV, or 10% of r²SCAN+rVV10's value. RPBE, without dispersion, has the same sign as r²SCAN+rVV10."}, {"quantity": "energy of the whole removal from the bulk crystal", "definition": "[one Zn atom's share of the bulk crystal] + CH₃OH → ZnCl(OCH₃) + HCl", "eV": {"r²SCAN+rVV10": 2.65, "HSE06-D3(BJ)": 2.72, "rev-vdW-DF2": 2.26, "RPBE": 1.46, "ωB97M-V": 2.64}, "agreement": "The 4 methods with dispersion agree on the sign, and span 0.46 eV, or 17% of r²SCAN+rVV10's value. RPBE, without dispersion, has the same sign as r²SCAN+rVV10."}], "notes": ["The energies of leaving and removal are to the vacancy at the atom's own site. Adding the energy of healing gives them once its neighbours have moved."], "states": {"about": "All of these are r²SCAN+rVV10's, unless a key names another method. An atom's number is its place in the cell, and a bonded neighbour is any atom within about 1.3 times the sum of the covalent radii. A slab's gap and edges are those of the whole thin slab at its k-points, surface states and underside included, so they aren't the material's own. Where a molecule has no bound empty level, its LUMO is a state of its box. The dipole is the whole cell's, and is positive where its positive end is on top. Numbers differ from state to state. Positions are those of the reacting atom, its ligands and their bonded neighbours, or of the atoms around a vacancy, with the vacuum along +z.", "each": [{"state": "the starting surface", "formula": "Zn₂₄Cl₄₈", "bonded_neighbours_Å": {"Zn21": "Cl45 2.27, Cl48 2.27, Cl63 2.29, Cl62 2.31"}, "bonds_that_tie_it_to_the_surface_Å": {"Zn21": [2.27, 2.27, 2.29, 2.31]}, "bader_charges_e": {"Zn21": 1.19}, "gap_eV": {"r²SCAN+rVV10": 3.82, "HSE06-D3(BJ)": 4.74}, "band_edges_from_the_vacuum_eV": {"r²SCAN+rVV10": {"highest_filled": -7.2, "lowest_empty": -3.38}, "HSE06-D3(BJ)": {"highest_filled": -7.83, "lowest_empty": -3.09}}, "dipole_e_Å": 0.49, "positions_Å": "Zn21 11.65 11.70 14.50; Cl45 13.78 12.43 14.23; Cl48 10.77 11.55 12.42; Cl62 10.35 13.33 15.52; Cl63 11.75 9.76 15.71"}, {"state": "the surface with 1 OCH₃ on its Zn atom and 1 Cl fewer", "formula": "Zn₂₄CH₃OCl₄₇", "other_starts_relaxed_by_dft_lie_higher_by_eV": [0.08, 0.1], "bonded_neighbours_Å": {"Zn21": "O72 1.91, Cl47 2.25, Cl62 2.30, Cl61 2.35"}, "bonds_that_tie_it_to_the_surface_Å": {"Zn21": [2.25, 2.3, 2.35]}, "ligands'_bonds_to_metal_atoms_Å": ["OCH₃: O72–Zn15 1.93, O72–Zn21 1.91"], "rise_from_its_starting_place_Å": -0.1, "bader_charges_e": {"Zn21": 1.24, "O72": -1.19, "sum over the ligands": -0.64}, "gap_eV": {"r²SCAN+rVV10": 3.82, "HSE06-D3(BJ)": 4.75}, "band_edges_from_the_vacuum_eV": {"r²SCAN+rVV10": {"highest_filled": -7.1, "lowest_empty": -3.27}, "HSE06-D3(BJ)": {"highest_filled": -7.73, "lowest_empty": -2.98}}, "dipole_e_Å": 0.59, "positions_Å": "Zn15 13.49 14.26 13.20; Zn21 11.64 11.75 14.41; Cl47 10.76 11.55 12.35; Cl61 10.26 13.29 15.51; Cl62 11.81 9.84 15.68; O72 13.32 12.66 14.25; C73 14.01 12.70 15.51; H74 14.52 11.76 15.68; H75 14.75 13.51 15.51; H76 13.31 12.90 16.34"}, {"state": "CH₃OH", "formula": "CH₄O", "bonded_neighbours_Å": {"H1": "O2 0.96"}, "bader_charges_e": {"H1": 0.56, "O2": -1.11}}, {"state": "HCl", "formula": "HCl", "bonded_neighbours_Å": {"H1": "Cl2 1.28"}, "bader_charges_e": {"H1": 0.29, "Cl2": -0.29}}, {"state": "the surface without its Zn atom and 2 Cl", "formula": "Zn₂₃Cl₄₆", "other_starts_relaxed_by_dft_lie_higher_by_eV": [0.04, 0.05, 0.1, 0.15, 0.31], "bonded_neighbours_Å": {"Cl47": "Zn15 2.44, Zn20 2.44, Zn19 2.46", "Cl44": "Zn15 2.26, Zn16 2.30", "Zn15": "Cl40 2.25, Cl41 2.26, Cl44 2.26, Cl47 2.44", "Zn19": "Cl57 2.24, Cl51 2.25, Cl55 2.25, Cl47 2.46", "Zn16": "Cl39 2.25, Cl60 2.26, Cl44 2.30, Cl59 2.32", "Zn11": "Cl38 2.26, Cl45 2.29, Cl58 2.29, Cl35 2.30", "Cl60": "Zn16 2.26, Zn9 2.28", "Zn9": "Cl33 2.26, Cl60 2.28, Cl42 2.30, Cl56 2.31"}, "gap_eV": {"r²SCAN+rVV10": 3.77, "HSE06-D3(BJ)": 4.7}, "dipole_e_Å": 0.41, "positions_Å": "Zn9 18.07 11.44 13.93; Zn11 4.97 19.63 13.51; Zn15 12.40 14.30 13.36; Zn16 15.79 14.43 14.36; Zn19 8.75 14.84 13.84; Cl44 13.97 13.02 14.37; Cl47 10.38 13.01 13.81; Cl60 17.35 13.09 15.32"}, {"state": "ZnCl(OCH₃)", "formula": "ZnCH₃OCl", "bonded_neighbours_Å": {"Zn1": "O3 1.75, Cl2 2.05"}, "bader_charges_e": {"Zn1": 1.15, "Cl2": -0.56, "O3": -1.14}, "homo_lumo_gap_eV": {"r²SCAN+rVV10": 4.73, "HSE06-D3(BJ)": 5.76}, "positions_Å": "Zn1 7.62 7.12 8.25; Cl2 8.04 6.67 6.29; O3 7.14 7.41 9.91; C4 7.80 8.31 10.77; H5 7.28 8.28 11.74; H6 7.76 9.35 10.41; H7 8.85 8.04 10.94"}, {"state": "ZnCl₂", "formula": "ZnCl₂", "bonded_neighbours_Å": {"Zn1": "Cl3 2.05, Cl2 2.05"}, "bader_charges_e": {"Zn1": 1.09, "Cl3": -0.55}}, {"state": "the surface without its Zn atom and 2 Cl, with its other metal atoms free to change sites", "formula": "Zn₂₃Cl₄₆", "other_starts_relaxed_by_dft_lie_higher_by_eV": [0.44, 0.49], "bonded_neighbours_Å": {"Zn15": "Cl60 2.26, Cl59 2.27, Cl39 2.27, Cl40 2.28", "Cl60": "Zn20 2.25, Zn15 2.26", "Cl59": "Zn15 2.27, Zn19 2.27", "Zn20": "Cl60 2.25, Cl47 2.27, Cl49 2.27, Cl46 2.28", "Zn11": "Cl43 2.25, Cl45 2.27, Cl52 2.28, Cl56 2.31", "Cl45": "Zn10 2.27, Zn11 2.27", "Zn14": "Cl48 2.27, Cl38 2.28, Cl61 2.30, Cl58 2.31", "Zn10": "Cl51 2.25, Cl32 2.26, Cl45 2.27, Cl33 2.27"}, "gap_eV": {"r²SCAN+rVV10": 3.81, "HSE06-D3(BJ)": 4.74}, "dipole_e_Å": 0.57}]}, "run_times": ["r²SCAN+rVV10 relaxation in our DFT code, with the learned potential PET-MAD choosing the steps, 14 runs (69 to 76 atoms): 26 to 183 s each on 16 vCPUs (AMD EPYC, Intel Xeon).", "r²SCAN+rVV10 single point in our DFT code, with a search for lower electronic states, 14 runs (69 to 76 atoms): 45 to 312 s each on 16 vCPUs (AMD EPYC, AMD EPYC 9755, Intel Xeon, Intel Xeon 6975P-C).", "search for low forms with the learned potential PET-MAD and D3(BJ), 5 runs (69 to 76 atoms): 744 to 3,080 s each on 16 vCPUs (AMD EPYC, Intel Xeon).", "search for low forms with the learned potential PET-MAD and D3(BJ) (72 atoms): 1,075 s on 32 vCPUs (AMD EPYC).", "rev-vdW-DF2 single point in our DFT code, with a search for lower electronic states, 4 runs (69 to 76 atoms): 39 to 77 s each on 16 vCPUs (AMD EPYC, Intel Xeon).", "RPBE single point in our DFT code, with a search for lower electronic states, 4 runs (69 to 76 atoms): 20 to 53 s each on 16 vCPUs (AMD EPYC, Intel Xeon).", "HSE06-D3(BJ) single point in our DFT code, with a search for lower electronic states (72 atoms): 16 s on one H100.", "ωB97M-V single point in our DFT code, with a search for lower electronic states, 2 runs (69 to 72 atoms): 34 to 36 s each on one H200.", "HSE06-D3(BJ) single point in our DFT code, with a search for lower electronic states, 2 runs (69 to 76 atoms): 200 to 602 s each on 16 vCPUs (AMD EPYC, Intel Xeon Platinum 8488C).", "a run of our DFT code that needed more memory (76 atoms): 792 s on 16 vCPUs (Intel Xeon).", "ωB97M-V single point in our DFT code, with a search for lower electronic states (76 atoms): 47 s on one H100.", "search for a molecule's low forms with the learned potential OrbMol-v2, 4 runs (2 to 7 atoms): 9 to 17 s each on 8 vCPUs (AMD EPYC, Intel Xeon).", "r²SCAN+rVV10 relaxation of a molecule in our DFT code, with the learned potential OrbMol-v2 choosing the steps, 4 runs (2 to 7 atoms): 13 to 31 s each on 16 vCPUs (AMD EPYC, Intel Xeon).", "r²SCAN+rVV10 single point of a molecule in our DFT code, with a search for lower electronic states, 4 runs (2 to 7 atoms): 37 to 52 s each on 8 vCPUs (AMD EPYC).", "rev-vdW-DF2 single point of a molecule in our DFT code, with a search for lower electronic states, 4 runs (2 to 7 atoms): 20 to 31 s each on 8 vCPUs (AMD EPYC).", "RPBE single point of a molecule in our DFT code, with a search for lower electronic states, 4 runs (2 to 7 atoms): 9 to 18 s each on 8 vCPUs (AMD EPYC).", "HSE06-D3(BJ) single point of a molecule in our DFT code, with a search for lower electronic states, 3 runs (2 to 6 atoms): 17 to 24 s each on 8 vCPUs (AMD EPYC).", "ωB97M-V single point of a molecule in our DFT code, with a search for lower electronic states, 3 runs (2 to 6 atoms): 60 to 80 s each on 8 vCPUs (AMD EPYC).", "ωB97M-V single point in our DFT code, with a search for lower electronic states (69 atoms): 724 s on 16 vCPUs (AMD EPYC).", "HSE06-D3(BJ) single point of a molecule in our DFT code, with a search for lower electronic states (7 atoms): 57 s on 16 vCPUs (Intel Xeon 6975P-C).", "ωB97M-V single point of a molecule in our DFT code, with a search for lower electronic states (7 atoms): 163 s on 16 vCPUs (Intel Xeon).", "HSE06-D3(BJ) single point in our DFT code, with a search for lower electronic states (69 atoms): 14 s on one H200.", "r²SCAN+rVV10 single point of the bulk crystal in our DFT code, with a search for lower electronic states (12 atoms): 8 s on 16 vCPUs (AMD EPYC).", "rev-vdW-DF2 single point of the bulk crystal in our DFT code, with a search for lower electronic states (12 atoms): 7 s on 16 vCPUs (AMD EPYC).", "RPBE single point of the bulk crystal in our DFT code, with a search for lower electronic states (12 atoms): 6 s on 16 vCPUs (AMD EPYC).", "HSE06-D3(BJ) single point of the bulk crystal in our DFT code, with a search for lower electronic states (12 atoms): 15 s on one H200.", "ωB97M-V single point of the bulk crystal in our DFT code, with a search for lower electronic states (12 atoms): 20 s on one H200."]}